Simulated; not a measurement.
{"formula": "C12H14N2O7S", "space_group": "P-1", "property": "refractive index and optical absorption", "method": {"name": "r²SCAN+rVV10 by independent particles, moved to HSE06's gap, without excitons, local fields, phonons or spin–orbit coupling", "program": "dft", "known_error": "In our tests on three crystals of molecules or rare-gas atoms the refractive index was 6 to 9% too high, partly because their relaxed cells are denser than the measured ones."}, "notes": ["Local fields, which are strong in a molecule or a molecular ion, would lower the index most along its bonds, and can halve the birefringence, though they hardly changed a carbonate's.", "The onsets rest on HSE06's gap, which is too narrow in such crystals, and leave out excitons, which lower a real edge and so take back much of that error, or reverse it. In our two tests, that gap lay 0.3 and 0.4 eV above the measured edge of absorption.", "Coordinates of k are in the reciprocal axes of the conventional cell.", "The remaining notes are on the crystal's structure and ground state.", "In a crystal of molecules, the gap in r²SCAN+rVV10 was typically 35 to 45% narrower than by G₀W₀ in our tests."], "values": {"refractive_index_at_long_wavelengths": 1.76, "electronic_permittivity": 3.1, "refractive_index_at_589_nm": 1.81, "refractive_index_at_589_nm_by_polarisation": {"at 15° from a": 1.55, "at 23° from c": 1.86, "at 26° from b": 2.0}, "birefringence_at_long_wavelengths": 0.395, "birefringence_at_589_nm": 0.458, "abbe_number": 18, "onset_of_direct_absorption_at_1_per_μm_eV": 3.5, "onset_above_band_gap_eV": 0.19, "onset_of_direct_absorption_at_10_per_μm_eV": 3.56, "direct_absorption_at_589_nm_per_μm": 0, "efficiency_of_an_ideal_solar_cell_0.5_μm_thick_by_direct_absorption_percent": 1.5}, "structure": {"cell": {"a": 6.946, "b": 8.349, "c": 12.105, "alpha": 78.61, "beta": 75.68, "gamma": 79.82}, "sites": [["C", "2i", 0.1522, -0.0014, 0.1011], ["C", "2i", 0.2233, 0.2506, 0.9814], ["C", "2i", 0.2196, 0.0331, 0.5849], ["C", "2i", 0.2293, 0.8371, 0.4529], ["C", "2i", 0.2386, 0.19, 0.6021], ["C", "2i", 0.2527, 0.9075, 0.0133], ["C", "2i", 0.2512, 0.0004, 0.4715], ["C", "2i", 0.2914, 0.3115, 0.5092], ["C", "2i", 0.3023, 0.1247, 0.3782], ["C", "2i", 0.3249, 0.1672, 0.8914], ["C", "2i", 0.3245, 0.2775, 0.3967], ["C", "2i", 0.3376, 0.9976, 0.9063], ["H", "2i", 0.0213, 0.4608, 0.2368], ["H", "2i", 0.0593, 0.2323, 0.1451], ["H", "2i", 0.0796, 0.9439, 0.1864], ["H", "2i", 0.195, 0.5646, 0.7639], ["H", "2i", 0.1632, 0.8166, 0.6463], ["H", "2i", 0.2012, 0.3829, 0.9764], ["H", "2i", 0.2109, 0.2149, 0.6896], ["H", "2i", 0.23, 0.6781, 0.1106], ["H", "2i", 0.2342, 0.7122, 0.3341], ["H", "2i", 0.3057, 0.4326, 0.5237], ["H", "2i", 0.3236, 0.1, 0.2914], ["H", "2i", 0.359, 0.6814, 0.9686], ["H", "2i", 0.3945, 0.2368, 0.8105], ["H", "2i", 0.4124, 0.9305, 0.836], ["O", "2i", 0.054, 0.5909, 0.8011], ["O", "2i", 0.169, 0.9179, 0.6769], ["O", "2i", 0.1869, 0.7235, 0.5328], ["O", "2i", 0.2065, 0.5574, 0.2797], ["O", "2i", 0.2578, 0.8233, 0.3431], ["O", "2i", 0.4358, 0.3562, 0.174], ["O", "2i", 0.4474, 0.4963, 0.7034], ["N", "2i", 0.1409, 0.1631, 0.0817], ["N", "2i", 0.2622, 0.7413, 0.0293], ["S", "2i", 0.3888, 0.4322, 0.2775]], "relaxed_in": "r²SCAN+rVV10", "starting_structure": "a measured one from the Crystallography Open Database"}, "ground_state": {"method": "r²SCAN+rVV10", "program": "dft", "energy_above_hull_meV_per_atom": 175, "magnetic_order": "none"}, "notes_on_the_results": {"notes": ["Every transition is moved up by 0.81 eV, which makes the least direct gap 3.32 eV, as in HSE06. That is also its band gap, to within 0.02 eV.", "The transition across r²SCAN+rVV10's least direct gap, at the zone-boundary point k = (0, 0.5, 0), is forbidden or nearly so: its Kane energy 2|p|²/m is under 0.01 eV. The first transition at that point whose mean Kane energy is 1 eV or more lies 1.60 eV higher.", "Some polarisation reaches 1 per μm at 3.36 eV, and at 4.21 eV all of them do, a spread of 0.85 eV. The first polarisation lies at 53° from b and the last at 20° from a, 84° apart. In between, the strongest absorption falls back to 0.25 per μm, at 3.96 eV.", "Up to 10 eV, the mean ε₂, smoothed by 0.1 eV, has 6 peaks, of which the lowest in energy and the most prominent are 0.85 at 3.6 eV, 1.7 at 4.3 eV, 5.8 at 5.4 eV and 1.8 at 6.5 eV.", "The remaining notes are on the crystal's structure and ground state.", "Its volume ends 6% smaller than in the measured structure from which it began. The calculation leaves out thermal and zero-point expansion."]}, "run_times": {"this_property": ["HSE06 single point with band energies (72 atoms, 18 k-points, bands at 6 k-points): 77 s on 32 vCPUs (Intel Xeon).", "r²SCAN+rVV10 single point with independent-particle optics (72 atoms, 32 k-points, 286 bands, k·p interpolation between the k-points): 47 s on 16 vCPUs (AMD EPYC).", "r²SCAN+rVV10 single point with independent-particle optics (72 atoms, 32 k-points, 1 k-point for the optics, 99 empty bands): 32 s on 16 vCPUs (AMD EPYC).", "Together these used 62 vCPU-minutes."]}}